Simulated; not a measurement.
{"material": "amorphous SiO₂/largely crystalline HfO₂ with an oxide layer of 50% B and 50% Sc, at 10.9×10¹⁴ cations/cm²", "family": "thinner and thicker dipole layers between amorphous silica and largely crystalline hafnia", "design": {"dopant": "Sc", "codopant": "B", "share": 50, "cations": 12}, "added_cations_1e14_per_cm2": {"B": 5.44, "Sc": 5.44}, "method": "Learned potentials made this structure. NEP89 quenched the two films, and PET-MAD relaxed them, and then, with every mass set to 25 u, melted the middle of the stack at 5000 K, held it at 3200 K for 4.5 ps, cooled it to 1400 K in 9 ps and then to 100 K, and relaxed it. r²SCAN at 500 eV (PAW, Γ point, dipole correction) then relaxed it for up to 12 steps, towards 0.12 eV/Å. Atoms tagged 0 stayed where the potentials put them, and those tagged 2 moved as one body. The undoped stacks' and crystalline oxides' values were calculated beforehand in the DFT code, with the same PAW files. A threshold shift is the vacuum step of a blank, which is the same stack with a layer of HfO₂, less this stack's. The blank's layer has as many cations as this one. What HSE06 adds to the blank is taken from a blank with eight. No cell was tested for whether bonds still join the silica to the hafnia.", "check_against_measurements": "At this dose the method failed its check. With La, Al and Y, mean shifts from the blank were 0.37 V off, where predicting no shift gives 0.29, though the three came out in the measured order. From the stack with no layer, which wasn't the check's zero, they were 0.20 V off. The measured values were interpolated or scaled from other doses, and the other elements and quantities are unchecked at this one. No measured shift was compared for B. Measured with Sc alone, in other stacks: −0.05 V for a whole film of its oxide, with fixed charge taken out (Adachi et al., ECS Transactions 11(4), 157, 2007).", "limits": "There is no silicon channel, gate metal or fixed charge, and the layer was put at the interface by hand. The potentials have no explicit long-range electrostatics. PET-MAD's energies favour large dipoles more than r²SCAN's do, so it probably exaggerates differences between layers. The slab's free faces can set its gap. The melt's height is fixed by an assumed volume for each oxide, which the added thickness mostly repeats.", "note": "This is one small glass. Its step scatters from glass to glass by 0.6 to 1.2 V, depending on the layer, so only the mean of many is a prediction. A state's shares are as the DFT code divides it among the atoms, and another division would give other shares.", "zero_of_the_shifts": "The blank only adds HfO₂ to HfO₂, which should shift nothing, yet its vacuum step lies 0.41 ± 0.05 V from that of the stack with no layer, for an unknown cause. So the zero of these shifts is unsure by about that much, and those from the blank were mostly more negative than the measured ones. This layer's mean shift is negative from the blank and positive from the stack with no layer, so the calculation doesn't show which way it moves a threshold.", "threshold_shift_of_all_cells_V": {"mean": -0.246, "standard_error": 0.081, "cells": 127, "mean_from_the_stack_with_no_layer": 0.161}, "r2SCAN": {"vacuum_step_hafnia_less_silica_eV": 0.039, "slab_gap_eV": 3.145, "highest_filled_state_shares": {"Si": 0.0, "O": 0.95, "Hf": 0.05, "Sc": 0.0, "B": 0.0}, "lowest_empty_state_shares": {"Si": 0.01, "O": 0.3, "Hf": 0.17, "Sc": 0.5, "B": 0.02}, "threshold_shift_V": -1.762, "largest_force_left_eV_per_angstrom": 0.214, "dopants": {"B": {"effective_coordination_number": 2.95, "oxygen_bond_angstrom": 1.373, "share_of_its_oxygens_on_Si": 0.25, "share_of_its_oxygens_on_Hf": 0.62}, "Sc": {"effective_coordination_number": 4.54, "oxygen_bond_angstrom": 2.078, "share_of_its_oxygens_on_Si": 0.37, "share_of_its_oxygens_on_Hf": 0.74}}, "Si_O_Si_bridges": 40, "oxygens_on_one_Si": 16, "O_O_bonds": 0}, "structure_from_the_learned_potentials": {"cell_angstrom": [10.5, 10.5, 30.0], "elements": "Si Si O O Si O O Si O Si Si Si O O O O Si Si O O O O Si O O O O O Si O Si O O O O O Si O Si O Si O O O O O O O O O Si O Si Si Si Si O Si O O O O O Si Si O O O O O O Si O O O O O O Hf O O O O O Hf O O Hf O Hf O O Hf O O O Hf Hf O Hf Hf O O Hf O O O O Hf Hf O Hf Hf Hf O O O O Hf O O O O O O O Hf O Hf Hf O O Hf O O O O Hf Hf Hf O Hf O O O O O Sc B O B O O O Sc B B O O Sc O Sc O O Sc O O Sc O B O O B O", "tags": "100111101110010111010010101001011010100111000111111010001110000100111010112212212112222221111121121222211212222121211112221111112122212121211122111111111111111111111111111111", "positions_angstrom": [[5.97, 5.607, 15.15], [10.06, 7.42, 6.417], [2.42, 7.739, 7.555], [3.839, 8.126, 9.842], [8.484, 1.266, 12.176], [0.308, 3.364, 9.458], [6.13, 5.432, 10.086], [6.4, 3.985, 6.963], [8.743, 1.618, 9.034], [3.415, 0.226, 12.198], [8.958, 3.774, 17.217], [7.18, 6.887, 6.11], [9.618, 8.591, 7.469], [4.776, 1.041, 12.531], [2.889, 2.609, 8.479], [0.747, 9.55, 10.168], [9.466, 2.672, 10.044], [7.572, 4.875, 9.641], [6.654, 5.325, 6.021], [8.849, 10.403, 12.924], [2.307, 5.9, 5.76], [6.117, 7.909, 5.38], [4.93, 5.068, 11.083], [0.992, 3.598, 6.953], [3.913, 4.231, 10.166], [8.722, 7.001, 5.551], [9.104, 5.39, 12.614], [6.251, 1.048, 8.527], [8.091, 9.01, 7.833], [5.469, 4.076, 12.187], [3.432, 8.661, 8.405], [2.593, 0.643, 10.827], [0.641, 9.03, 12.927], [0.709, 1.144, 8.401], [8.269, 3.674, 10.483], [4.889, 4.062, 7.533], [8.695, 6.541, 11.577], [2.571, 5.163, 8.234], [4.986, 8.916, 6.005], [1.828, 7.384, 11.336], [1.687, 0.19, 9.461], [2.555, 2.526, 18.928], [0.806, 8.001, 5.513], [0.138, 6.085, 7.178], [6.625, 2.439, 6.382], [6.011, 1.313, 15.128], [5.963, 5.782, 16.762], [4.491, 5.895, 14.549], [7.907, 2.394, 13.181], [8.506, 6.13, 10.012], [3.418, 7.694, 11.308], [2.778, 10.134, 8.398], [0.616, 8.452, 11.36], [1.266, 2.675, 8.288], [3.678, 4.028, 8.599], [6.469, 0.862, 6.902], [4.242, 6.392, 11.735], [9.718, 9.348, 13.742], [7.37, 7.209, 12.348], [7.447, 4.266, 8.162], [7.717, 10.283, 6.846], [4.834, 8.659, 7.611], [3.55, 8.438, 5.318], [7.507, 0.671, 9.502], [1.484, 5.181, 7.008], [7.299, 7.582, 7.596], [2.645, 0.306, 13.649], [7.867, 9.589, 9.326], [8.392, 2.771, 16.044], [5.354, 0.035, 5.977], [3.612, 9.021, 12.266], [2.321, 7.546, 5.94], [7.174, 0.247, 17.961], [2.312, 5.162, 18.186], [3.532, 4.523, 24.631], [5.978, 8.017, 24.678], [7.48, 1.254, 21.013], [6.297, 6.265, 22.866], [7.414, 1.017, 23.146], [2.565, 2.162, 16.003], [3.576, 6.262, 22.67], [9.922, 8.065, 20.786], [6.625, 4.24, 14.588], [8.831, 9.765, 22.669], [7.415, 4.516, 23.152], [8.785, 8.017, 24.627], [3.531, 1.018, 24.621], [2.166, 8.014, 23.148], [5.973, 1.012, 24.671], [1.104, 3.979, 19.479], [4.932, 0.901, 20.438], [4.302, 9.201, 15.249], [0.221, 9.302, 16.946], [5.184, 3.256, 17.079], [8.779, 1.019, 24.623], [4.332, 0.549, 17.206], [4.03, 0.769, 15.197], [10.079, 6.265, 24.255], [0.542, 6.03, 19.628], [2.166, 4.516, 23.152], [4.831, 9.763, 24.25], [6.296, 2.767, 22.864], [1.051, 9.766, 22.868], [4.324, 8.934, 17.422], [4.884, 4.036, 19.714], [5.976, 4.512, 24.682], [2.472, 8.021, 20.849], [8.825, 2.77, 22.67], [4.828, 6.264, 24.258], [2.163, 1.017, 23.15], [3.576, 2.773, 22.672], [9.221, 6.13, 20.583], [7.417, 8.015, 23.152], [3.784, 2.686, 20.592], [1.047, 6.264, 22.861], [2.287, 6.762, 14.924], [2.775, 4.556, 15.561], [9.284, 10.181, 19.842], [8.468, 2.963, 20.54], [8.783, 4.523, 24.628], [3.579, 9.763, 22.666], [1.046, 2.766, 22.861], [0.331, 0.4, 18.175], [7.632, 8.739, 20.758], [2.351, 4.17, 21.004], [2.398, 0.943, 21.026], [3.429, 9.804, 20.566], [10.216, 9.882, 15.144], [10.078, 9.764, 24.257], [2.029, 7.182, 19.014], [0.728, 8.013, 24.678], [0.722, 1.017, 24.679], [4.828, 2.765, 24.257], [3.803, 7.098, 17.948], [0.726, 4.513, 24.678], [7.591, 4.639, 21.066], [3.535, 8.016, 24.62], [6.607, 10.31, 19.97], [10.077, 2.766, 24.255], [6.634, 2.079, 16.899], [7.976, 3.199, 18.426], [5.845, 2.635, 13.394], [6.302, 9.764, 22.858], [8.825, 6.267, 22.669], [8.103, 6.465, 19.017], [0.766, 7.448, 17.327], [10.014, 4.22, 20.702], [7.688, 6.838, 17.249], [3.112, 3.22, 15.326], [5.059, 9.122, 19.406], [7.43, 9.475, 17.373], [9.697, 7.782, 11.314], [9.806, 1.833, 11.411], [4.015, 2.857, 14.375], [2.505, 8.816, 14.453], [10.129, 0.667, 19.365], [7.68, 7.374, 13.668], [2.58, 9.463, 18.659], [8.818, 5.28, 16.555], [8.883, 4.173, 14.189], [8.814, 8.049, 14.061], [0.825, 5.338, 16.381], [10.2, 1.909, 19.854], [6.979, 6.837, 14.714], [2.36, 1.006, 17.75], [7.297, 0.938, 11.091], [0.027, 3.768, 17.627], [4.44, 4.874, 18.059], [6.386, 8.65, 17.12], [9.024, 9.038, 20.645], [0.132, 4.412, 14.868], [8.662, 8.927, 17.216], [3.203, 5.777, 14.95], [2.079, 9.818, 16.188]]}, "structure_after_r2SCAN": {"cell_angstrom": [10.5, 10.5, 30.0], "elements": "Si Si O O Si O O Si O Si Si Si O O O O Si Si O O O O Si O O O O O Si O Si O O O O O Si O Si O Si O O O O O O O O O Si O Si Si Si Si O Si O O O O O Si Si O O O O O O Si O O O O O O Hf O O O O O Hf O O Hf O Hf O O Hf O O O Hf Hf O Hf Hf O O Hf O O O O Hf Hf O Hf Hf Hf O O O O Hf O O O O O O O Hf O Hf Hf O O Hf O O O O Hf Hf Hf O Hf O O O O O Sc B O B O O O Sc B B O O Sc O Sc O O Sc O O Sc O B O O B O", "tags": "100111101110010111010010101001011010100111000111111010001110000100111010112212212112222221111121121222211212222121211112221111112122212121211122111111111111111111111111111111", "positions_angstrom": [[5.616, 6.026, 15.086], [10.06, 7.42, 6.417], [2.42, 7.739, 7.555], [3.749, 8.061, 9.814], [8.274, 1.464, 12.302], [0.306, 3.326, 9.494], [6.114, 5.514, 10.005], [6.4, 3.985, 6.963], [8.748, 1.607, 9.122], [3.41, 0.394, 12.17], [8.554, 4.315, 17.284], [7.18, 6.887, 6.11], [9.618, 8.591, 7.469], [4.613, 1.421, 12.471], [2.889, 2.609, 8.479], [0.734, 9.52, 10.089], [9.439, 2.698, 10.119], [7.556, 4.922, 9.619], [6.654, 5.325, 6.021], [8.624, 10.714, 13.265], [2.307, 5.9, 5.76], [6.117, 7.909, 5.38], [4.922, 5.219, 11.04], [0.992, 3.598, 6.953], [3.916, 4.317, 10.154], [8.722, 7.001, 5.551], [8.818, 5.485, 12.624], [6.251, 1.048, 8.527], [8.091, 9.01, 7.833], [5.458, 4.288, 12.185], [3.432, 8.661, 8.405], [2.489, 0.716, 10.817], [0.384, 9.361, 12.811], [0.709, 1.144, 8.401], [8.243, 3.732, 10.473], [4.889, 4.062, 7.533], [8.631, 6.613, 11.51], [2.571, 5.163, 8.234], [4.986, 8.916, 6.005], [1.959, 7.706, 11.673], [1.671, 0.195, 9.447], [2.208, 3.186, 18.999], [0.806, 8.001, 5.513], [0.138, 6.085, 7.178], [6.625, 2.439, 6.382], [5.596, 1.68, 15.288], [5.577, 6.382, 16.675], [4.124, 6.324, 14.486], [7.607, 2.606, 13.231], [8.507, 6.175, 9.944], [3.541, 7.916, 11.382], [2.778, 10.134, 8.398], [0.618, 8.559, 11.391], [1.266, 2.675, 8.288], [3.678, 4.028, 8.599], [6.469, 0.862, 6.902], [4.312, 6.556, 11.726], [9.515, 9.477, 13.727], [7.298, 7.432, 12.09], [7.447, 4.266, 8.162], [7.717, 10.283, 6.846], [4.834, 8.659, 7.611], [3.55, 8.438, 5.318], [7.489, 0.673, 9.549], [1.484, 5.181, 7.008], [7.299, 7.582, 7.596], [2.576, 0.38, 13.603], [7.858, 9.594, 9.326], [8.075, 3.196, 16.164], [5.354, 0.035, 5.977], [3.963, 9.324, 12.073], [2.321, 7.546, 5.94], [6.81, 0.805, 18.104], [1.934, 5.74, 18.186], [3.171, 5.238, 24.713], [5.617, 8.733, 24.76], [7.063, 1.976, 21.11], [5.936, 6.981, 22.948], [7.053, 1.733, 23.228], [2.271, 2.673, 16.119], [3.216, 6.978, 22.752], [9.624, 8.749, 20.801], [6.248, 4.582, 14.699], [8.47, 10.48, 22.752], [7.054, 5.232, 23.234], [8.424, 8.733, 24.709], [3.17, 1.734, 24.704], [1.805, 8.73, 23.23], [5.612, 1.728, 24.753], [0.743, 4.616, 19.572], [4.575, 1.562, 20.47], [3.716, 9.554, 15.64], [-0.049, 9.858, 17.129], [4.811, 3.799, 17.116], [8.418, 1.735, 24.705], [4.001, 1.039, 17.384], [3.578, 1.146, 15.387], [9.718, 6.98, 24.337], [0.228, 6.668, 19.736], [1.805, 5.232, 23.234], [4.47, 10.479, 24.332], [5.935, 3.483, 22.946], [0.69, 10.481, 22.95], [4.121, 9.409, 17.693], [4.542, 4.658, 19.759], [5.616, 5.228, 24.764], [2.109, 8.713, 20.985], [8.464, 3.486, 22.752], [4.467, 6.979, 24.34], [1.802, 1.733, 23.233], [3.215, 3.489, 22.754], [8.875, 6.801, 20.658], [7.056, 8.73, 23.234], [3.435, 3.346, 20.676], [0.686, 6.98, 22.943], [1.926, 7.177, 15.042], [2.495, 4.993, 15.589], [8.767, 10.845, 19.966], [8.07, 3.663, 20.621], [8.422, 5.238, 24.71], [3.218, 10.478, 22.748], [0.685, 3.481, 22.943], [0.017, 0.919, 18.437], [7.293, 9.278, 20.923], [2.007, 4.856, 21.062], [2.041, 1.618, 21.076], [3.086, 10.477, 20.687], [10.271, 9.61, 15.132], [9.717, 10.48, 24.339], [1.752, 7.781, 19.195], [0.367, 8.729, 24.76], [0.361, 1.733, 24.762], [4.467, 3.481, 24.339], [3.591, 7.596, 18.278], [0.365, 5.229, 24.76], [7.241, 5.37, 21.125], [3.174, 8.732, 24.702], [6.308, 10.931, 20.158], [9.716, 3.482, 24.337], [6.226, 2.589, 16.991], [7.548, 3.811, 18.493], [5.558, 2.907, 13.504], [5.941, 10.48, 22.94], [8.464, 6.983, 22.752], [7.884, 7.082, 18.968], [0.573, 8.065, 17.46], [9.641, 4.889, 20.774], [7.343, 7.354, 17.223], [2.826, 3.658, 15.36], [4.765, 9.718, 19.65], [7.148, 10.081, 17.481], [9.842, 7.654, 11.31], [9.654, 1.949, 11.564], [3.646, 3.205, 14.372], [1.903, 9.267, 14.744], [9.706, 1.286, 19.504], [7.433, 7.595, 13.44], [2.28, 9.976, 18.719], [8.326, 5.739, 16.482], [8.58, 4.494, 14.346], [8.575, 8.197, 13.928], [0.596, 5.834, 16.46], [9.758, 2.545, 19.942], [6.584, 7.172, 14.416], [2.029, 1.582, 17.922], [7.238, 0.94, 11.133], [-0.398, 4.42, 17.749], [4.063, 5.436, 18.095], [6.148, 9.183, 17.26], [8.66, 9.658, 20.743], [-0.189, 4.831, 15.016], [8.4, 9.656, 17.186], [2.87, 6.212, 14.968], [1.589, 10.73, 16.255]]}, "run_times": ["melt and quench of 2 cells with the learned potential PET-MAD, 64 runs (174 atoms): 3,039 to 5,379 s each on 4 vCPUs (AMD EPYC).", "r²SCAN relaxation, 127 runs (174 atoms): 98 to 826 s each on 16 vCPUs (AMD EPYC, Intel Xeon).", "HSE06 single point, 4 runs (174 atoms): 584 to 919 s each on 16 vCPUs (AMD EPYC, Intel Xeon)."]}